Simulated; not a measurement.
{"material": "amorphous Si₅₄Zr₂₅Al₂₁ oxynitride with 51% N", "nominal_atomic_percent": {"Al": 8.37, "N": 30.68, "O": 29.48, "Si": 21.51, "Zr": 9.96}, "how_its_cells_were_made": "The learned potential PET-MAD-S 1.6 cooled 6 melts of about 98 atoms (starting temperature 3700 to 4200 K) at 81 to 93 K/ps, with its pressure corrected to DFT's, to 45% of their starting temperature, and then to 300 K in a few ps. VASP, in r²SCAN+rVV10 without spin, then relaxed each glass's atoms and volume at 0 K. Springs kept the hot anions from pairing. So fast a quench leaves more disorder than a real glass has, and the composition may really crystallise or unmix.", "cell": "Number 3 of 6. One cell's values scatter about the glass's.", "atoms_in_the_cell": {"Al": 9, "N": 31, "O": 29, "Si": 22, "Zr": 9}, "structure": {"method": "A learned potential's quench, last relaxed in r²SCAN+rVV10 by our DFT code.", "cubic_cell_side_angstrom": 10.625, "positions_angstrom": {"Al": [[9.32, 3.12, 0.29], [2.51, 8.6, 8.85], [5.89, 6.27, 4.8], [5.07, 8.57, 6.77], [6.17, 6.71, 8.3], [3.19, 10.05, 5.92], [8.4, 10.51, 7.14], [0.16, 0.64, 1.73], [8.85, 8.63, 0.63]], "N": [[9.08, 4.95, 0.28], [3.04, 9.1, 10.47], [6.03, 5.39, 1.1], [8.98, 3.36, 8.97], [3.5, 5.84, 1.11], [1.79, 4.2, 0.01], [6.02, 2.47, 6.08], [1.74, 6.99, 9.54], [0.0, 1.88, 0.05], [1.1, 2.69, 8.38], [5.09, 10.3, 5.94], [9.83, 0.68, 3.38], [8.6, 7.26, 1.93], [7.68, 0.29, 5.39], [0.74, 8.94, 8.33], [2.64, 8.28, 2.65], [1.81, 5.39, 7.12], [6.37, 7.76, 3.81], [6.84, 0.42, 7.97], [2.51, 10.58, 4.3], [0.68, 6.33, 1.57], [2.4, 4.4, 2.94], [9.85, 0.74, 7.83], [4.53, 10.22, 2.2], [1.87, 0.5, 6.84], [3.71, 2.37, 7.72], [10.03, 6.05, 8.2], [5.16, 2.79, 0.72], [5.45, 10.61, 10.33], [2.0, 2.82, 5.36], [8.92, 8.75, 4.25]], "O": [[7.82, 9.45, 10.12], [1.75, 10.44, 1.7], [5.99, 8.52, 8.42], [6.56, 2.15, 3.39], [4.23, 6.12, 4.04], [7.32, 10.28, 2.75], [1.94, 6.64, 4.73], [1.25, 1.97, 2.89], [3.98, 8.44, 4.96], [10.59, 9.85, 5.87], [10.19, 9.65, 1.12], [4.47, 4.68, 6.55], [8.27, 3.5, 4.86], [7.43, 5.64, 8.91], [5.82, 6.92, 6.53], [4.76, 6.21, 9.35], [10.52, 7.24, 5.98], [4.01, 2.54, 3.35], [5.71, 3.42, 8.7], [9.55, 4.78, 2.87], [8.63, 8.76, 7.05], [8.18, 6.16, 4.55], [10.3, 4.78, 5.55], [5.36, 8.02, 0.66], [9.89, 7.63, 10.26], [7.79, 2.41, 0.8], [2.71, 1.6, 10.33], [6.0, 4.54, 4.19], [3.42, 8.82, 7.37]], "Si": [[1.94, 5.2, 1.46], [4.49, 9.43, 0.59], [6.31, 0.79, 6.35], [6.58, 9.9, 9.22], [1.49, 2.62, 10.12], [8.03, 7.51, 3.49], [2.87, 9.99, 2.77], [2.44, 2.83, 3.55], [4.89, 6.48, 0.45], [0.16, 7.44, 8.96], [10.12, 2.15, 8.7], [5.01, 3.3, 7.19], [0.21, 5.82, 6.69], [0.5, 10.3, 7.43], [9.12, 4.8, 4.42], [8.52, 10.43, 3.93], [2.17, 2.18, 7.06], [6.71, 3.13, 4.65], [9.01, 5.09, 9.16], [9.59, 8.5, 5.77], [3.12, 7.4, 3.97], [9.65, 5.92, 1.62]], "Zr": [[2.65, 5.33, 9.04], [1.33, 8.33, 0.97], [2.75, 4.94, 5.37], [6.28, 1.3, 1.65], [4.59, 4.36, 2.37], [5.68, 9.6, 3.94], [0.8, 0.93, 4.7], [6.71, 4.04, 10.47], [4.5, 1.77, 9.64]]}}, "density": {"method": "The volume that VASP's r²SCAN+rVV10 gave after the learned potential's quench.", "known_error": "It was 4% from the measured density (root mean square) in 45 oxide glasses and dense films.", "g_per_cm3": 3.57}, "thermal_conductivity": {"method": "Calculated by the harmonic theory of Allen and Feldman, in r²SCAN+rVV10 without spin, by our plane-wave PAW DFT code. That relaxed the cell's atoms again at its volume, to 0.003 eV/Å, and found its force constants by perturbation theory, at 500 eV and Γ. They were interpolated to 4×4×4 wavevectors, with the long-ranged forces of the Born charges. A mode's diffusivity sums its couplings to the others by the heat flux, and we gave that sum's delta function a Gaussian's standard deviation of 1.5 meV, which is four spacings of the lower half of the modes. The modes have Bose–Einstein statistics, and the structure is frozen at every temperature. Anharmonicity, the long free paths of sound waves, any electrons' heat and a film's interfaces are left out.", "known_error": "It usually reads low, and it failed its check on films. For about 55 bulk oxide glasses at room temperature, it gave a median 0.8 of the measured value, and 0.65 to 1.1 for eight in ten. About a quarter of those were measured as diffusivities, which we multiplied by our own heat capacities. For 19 oxide and nitride films the median was 0.8 too, but that range was 0.5 to 1.6, and it predicted the changes between one laboratory's films no better than assuming none. In–Zn and In–Ga–Zn oxides read 0.45 to 0.75, and no oxide of Hf or Zr could be checked. Other temperatures are nearly unchecked, and the cold values can be much lower still, as Si₃N₄'s was at 100 K.", "at_300_k_w_per_m_k": 1.02, "along_x_y_and_z_at_300_k_w_per_m_k": [0.991, 0.968, 1.12], "by_temperature_w_per_m_k": {"100 K": 0.435, "150 K": 0.652, "200 K": 0.814, "250 K": 0.935, "300 K": 1.02, "400 K": 1.14, "500 K": 1.22, "600 K": 1.26}}, "dielectric_response": {"method": "Perturbation theory in r²SCAN+rVV10 by our DFT code, on a shifted 2×2×2 mesh, with the ions' part from the harmonic modes at Γ. One soft mode can dominate that part in a cell.", "known_error": "These weren't themselves checked against measurements. In 356 oxide cells both constants were a median 2% above those of a method in VASP, whose static constant erred by about 25% against measured oxides. That one was 1.6 to 1.8 times too high for five of nine films with much La or Zr, and only 0.4 to 0.6 of the four highest measured constants, those of Nb₂O₅, SrTa₂O₆, LaLuO₃ and a bismuth borate.", "electronic_dielectric_constant": 3.99, "static_dielectric_constant": 11.0, "mean_born_charges_e": {"Al": 2.86, "N": -2.52, "O": -2.07, "Si": 3.32, "Zr": 4.38}}, "run_times": ["r²SCAN+rVV10 relaxation, perturbation theory with a field and Allen–Feldman sums in our DFT code (100 atoms): 383 s on 16 vCPUs (AMD EPYC)."]}